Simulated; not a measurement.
{"formula": "Cu2HgGeSeS3", "space_group": "Cm", "property": "self-trapping of a carrier as a small polaron", "of": {"carrier": "hole"}, "method": {"name": "r²SCAN supercell at one k-point, searched from several distortions in PBEsol, with the carrier's self-interaction avoided by taking its energy from an orbital of the distorted, neutral cell and its forces from a run with a twentieth of it", "program": "VASP 6.6.1, with our DFT code for the permittivities", "known_error": "In 34 cases in oxides and halides, of which only three were free holes, it agreed with measurement on whether a carrier traps itself."}, "notes": ["A starting distortion around a single atom was calculated for Cu, S and Se, and for no other element.", "Only a few of the crystal's bonds and sites were distorted, so a trap elsewhere isn't ruled out.", "The values leave out spin–orbit coupling.", "The remaining notes are on the crystal's structure and ground state.", "r²SCAN puts Cu's and Ag's filled d levels too high, so such a compound's gap is typically 0.6 to 1.1 eV too narrow, and can close."], "structure": {"cell": {"a": 7.894, "b": 7.877, "c": 6.596, "beta": 126.21}, "sites": [["Cu", "4b", 0, 0.2351, 0], ["Hg", "2a", 0.4911, 0, 0.4839], ["Ge", "2a", 0.9815, 0, 0.4806], ["Se", "2a", 0.3548, 0, 0.7649], ["S", "2a", 0.8938, 0, 0.7505], ["S", "4b", 0.3546, 0.2751, 0.2156]], "relaxed_in": "r²SCAN", "starting_structure": "a calculated one from the Open Quantum Materials Database"}, "values": {"trapping_energy_eV": 0.0}, "ground_state": {"method": "r²SCAN", "program": "our DFT code", "energy_above_hull_meV_per_atom": 24, "magnetic_order": "none"}, "notes_on_the_results": {"notes": ["The supercell has 48 atoms, and its images lie 10.3 Å apart. In that cell, at one mean-value k-point, away from Γ, VASP relaxed seven starting distortions with PBEsol, in which none bound the hole, and then the likeliest of them with r²SCAN. In r²SCAN, at that k-point, the undistorted cell's highest filled orbital is 63% on Cu, 22% on S and 10% on Se, counting only what lies within spheres about the atoms.", "No self-trapped hole was found. From the likeliest starting structure it spread too far to count as localised in both functionals, even when the forces that it exerts on the atoms were artificially increased. So the trapping energy is given as 0. A large polaron, wider than the cell, isn't ruled out."]}, "run_times": {"this_property": ["Our DFT code, r²SCAN single point (8 atoms, 60 k-points): 10 s on 4 vCPUs (AMD EPYC).", "Our DFT code, r²SCAN DFPT permittivity and Born charges with their ground state (8 atoms, 60 k-points): 2.8 min on 16 vCPUs (AMD EPYC).", "Our DFT code, r²SCAN DFPT Γ-point phonons with their ground state (8 atoms, 60 k-points): 13 min on 16 vCPUs (AMD EPYC)."]}}